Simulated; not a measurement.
{"formula": "C6H13N15O5", "space_group": "P-1", "property": "band gap", "method": {"name": "HSE06, without phonons or spin–orbit coupling, but for the values that name the coupling", "program": "dft", "known_error": ""}, "notes": ["Coordinates of k are in the reciprocal axes of the conventional cell."], "values": {"band_gap_eV": 3.91, "gap_type": "indirect, but nearly direct", "valence_top_at": "zone-boundary point k = (0, 0.5, 0)", "conduction_bottom_at": "zone-boundary point k = (0.5, −0.5, 0.5)", "least_direct_gap_eV": 3.94, "least_direct_gap_at": "zone-boundary point k = (0.5, −0.5, 0.5)", "band_gap_with_spin_orbit_eV": 3.91}, "structure": {"cell": {"a": 8.066, "b": 8.427, "c": 11.184, "alpha": 102.68, "beta": 96.73, "gamma": 108.98}, "sites": [["C", "2i", 0.008, 0.2085, 0.2312], ["C", "2i", 0.0661, 0.5495, 0.7028], ["C", "2i", 0.0714, 0.7446, 0.8846], ["C", "2i", 0.2487, 0.0194, 0.8807], ["C", "2i", 0.3369, 0.7964, 0.4599], ["C", "2i", 0.4667, 0.7017, 0.6245], ["H", "2i", 0.0178, 0.2878, 0.0512], ["H", "2i", 0.0475, 0.3566, 0.4273], ["H", "2i", 0.0863, 0.0457, 0.7371], ["H", "2i", 0.1397, 0.2002, 0.2318], ["H", "2i", 0.1676, 0.5274, 0.8768], ["H", "2i", 0.2468, 0.9945, 0.5098], ["H", "2i", 0.2578, 0.6102, 0.0997], ["H", "2i", 0.2853, 0.9291, 0.0362], ["H", "2i", 0.3339, 0.4643, 0.0989], ["H", "2i", 0.3411, 0.9293, 0.6336], ["H", "2i", 0.3786, 0.261, 0.8672], ["H", "2i", 0.4315, 0.595, 0.4344], ["H", "2i", 0.4549, 0.2111, 1.0037], ["O", "2i", 0.1753, 0.9616, 0.3346], ["O", "2i", 0.1758, 0.2123, 0.5529], ["O", "2i", 0.1915, 0.799, 0.1606], ["O", "2i", 0.1982, 0.3156, 0.7529], ["O", "2i", 0.2789, 0.5161, 0.0431], ["N", "2i", 0.0124, 0.3473, 0.3345], ["N", "2i", 0.0842, 0.4267, 0.611], ["N", "2i", 0.1123, 0.5921, 0.8272], ["N", "2i", 0.1233, 0.9604, 0.775], ["N", "2i", 0.1563, 0.3161, 0.6422], ["N", "2i", 0.222, 0.8436, 0.2777], ["N", "2i", 0.2278, 0.8996, 0.9447], ["N", "2i", 0.3032, 0.7569, 0.3325], ["N", "2i", 0.3053, 0.9174, 0.5407], ["N", "2i", 0.3779, 0.1731, 0.9159], ["N", "2i", 0.4132, 0.6926, 0.5012], ["N", "2i", 0.4311, 0.3614, 0.2169], ["N", "2i", 0.4604, 0.8195, 0.7239], ["N", "2i", 0.4676, 0.4127, 0.3422], ["N", "2i", 0.4731, 0.2243, 0.1781]], "relaxed_in": "r²SCAN+rVV10", "starting_structure": "a measured one from the Crystallography Open Database"}, "ground_state": {"method": "r²SCAN+rVV10", "program": "dft", "energy_above_hull_meV_per_atom": 306, "band_gap_eV": 3.03, "magnetic_order": "none"}, "notes_on_the_results": {"notes": ["Spin–orbit coupling doesn't change the gap in r²SCAN on this structure, and so is taken not to change HSE06's."]}, "run_times": {"this_property": ["HSE06 single point with band energies (78 atoms, 8 k-points, bands at 6 k-points): 38 s on 32 vCPUs (Intel Xeon).", "r²SCAN single point, 2 runs (78 atoms): 11 s (18 k-points) and 11 s (60 k-points) on 16 vCPUs.", "r²SCAN single point with band energies, 3 runs (78 atoms, 18 k-points): from 15 s (bands at 74 k-points) to 46 s (bands at 98 k-points) on 16 vCPUs, summing to 77 s.", "r²SCAN+SOC single point with band energies (78 atoms, 18 k-points, with a search for the band edges over many further k-points): 54 s on 16 vCPUs (Intel Xeon).", "Together these used 61 vCPU-minutes.", "Of these, the runs added for a study of the band edges with spin–orbit coupling (methods run: r²SCAN, r²SCAN+SOC) used 41 vCPU-minutes.", "A calculation may also rest on runs that weren't added for it."]}}